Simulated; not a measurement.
{"material": "amorphous Sb₃₄In₁₁Te₅₅", "family": "selector and phase-change alloys", "design": {"base": "Te", "second": "In", "second_percent": 11, "third": "Sb", "third_percent": 34, "fourth": null, "fourth_percent": 0}, "nominal_atomic_percent": {"In": 11.0, "Sb": 34.0, "Te": 55.0}, "method": "One cell of this glass, which learned potentials quenched from the melt and DFT then relaxed. One cell's values scatter about the glass's. The melts were cooled under a load, which was chosen to bring six trial glasses near their measured densities. So fast a quench leaves more disorder than a real glass has, and the composition may really crystallise or unmix. The cells were relaxed in r²SCAN+rVV10 at one k-point, without spin, first by VASP and then more tightly by our DFT code, which moved this cell's atoms by up to 0.69 Å. The density, the neighbours, the spectrum and HSE06's levels are our DFT code's, of the cells as it left them. The moduli, the formation energy and any dielectric constant are VASP's, of the cells as VASP had left them. A cell counts as relaxed if no force is over 0.15 eV/Å. A learned potential proposes how the ions follow a strain or a field, and directions in which it slides are pinned. That can leave one cell's modulus a fifth too high. The moduli are Voigt's averages, an upper bound. Neighbours are counted within 0.4 Å of the sum of their covalent radii but not across four-membered rings, and their means are over the atoms. The mean bond length averages each kind of bond's median. The formation energy is from the elements' crystals and molecules, whose runs had their own cutoff and k-meshes, with no correction. The electrons' responses are plain r²SCAN's. The spectrum is our DFT code's, of independent electrons on a 2×2×2 mesh, with the empty bands raised by HSE06's shift. Tauc's line is fitted where α is 100,000 to 400,000 per cm. The index is at 1550 nm, from that spectrum alone. The index leaves out the defects' absorption, below the Tauc gap or under 0.25 eV in r²SCAN. From that cut up to the foot of the range of Tauc's fit, or to 0.2 eV above the cut if that is higher, ε₂ is capped by a curve of Tauc's form, (1 − cut/E)², which is scaled to meet the spectrum there, so that ε₂ falls to zero with no step. That shape is a choice. The cut, and the share of ε₂ that the cap keeps, are the whole glass's. A nearly gapless cell's index can be a fifth from the others'. In plain r²SCAN this cell's gap is 0.68 eV at Γ, but 0.46 eV on the spectrum's mesh, so a gap at Γ overstates its band gap.", "check_against_measurements": {"summary": "Against measurements on chalcogenide films and glasses, this method's mean error, and its root-mean-square error in a change, were: density 3% low and 4% (32 cases, and 1 with no value); Young's modulus 14% low and 20% (32 cases); index 7% high and 11% (18 cases); dielectric constant κ 4% high and 24% (8 cases, and 2 with no value); Tauc gap 22% low and 29% (27 cases). Over amorphous materials of all sorts, they were 1% high and 2% for 50 bond lengths, and 1% high and 13% for 53 coordination numbers. Between like materials the Tauc gap did no better than predicting no change. There were too few cases to judge dielectric constant κ. No formation energy or thermal conductivity was compared. The check didn't have the cap on the spectrum, or our DFT code's relaxation, spectra and levels, so the errors with those are untested.", "properties": {"density": {"bar": "met", "least_change_taken_as_resolved": "10%"}, "Young's modulus": {"bar": "missed, with an error in a change of 20%, against a bar of 13% and 44% for predicting no change", "least_change_taken_as_resolved": "22%"}, "refractive index": {"bar": "missed, with an error in a change of 11%, against a bar of 3.5% and 22% for predicting no change", "least_change_taken_as_resolved": "13%"}, "mean bond length": {"bar": "missed, with an error in a change of 2.7% among films, against a bar of 2% and 22% for predicting no change", "least_change_taken_as_resolved": "4%"}, "mean coordination number": {"bar": "missed, with an error in a change of 13% (15% among films), against a bar of 10% and 69% for predicting no change", "least_change_taken_as_resolved": "17%"}}, "failed": {"Tauc gap, between like materials": "an error in a change of 29%, against a bar of 9% and 24% for predicting no change"}}, "atoms_in_the_cell": {"In": 11, "Sb": 33, "Te": 54}, "density_g_per_cm3": 5.929, "youngs_modulus_gpa": null, "mean_coordination": 2.857, "mean_bond_length_angstrom": 2.885, "formation_energy_ev_per_atom": -0.072, "static_dielectric_constant": 42.3, "refractive_index": 4.664, "tauc_gap_ev": 0.742, "bulk_modulus_gpa": null, "shear_modulus_gpa": null, "electronic_dielectric_constant": 19.01, "hse06_gap_between_levels_at_gamma_ev": 0.941, "failures": [], "structure_from_the_learned_potential": {"cubic_cell_side_angstrom": 14.887, "positions_angstrom": {"In": [[13.382, 2.256, 10.493], [9.591, 13.581, 7.762], [13.83, 3.569, 0.058], [3.397, 1.524, 4.576], [5.956, 5.695, 8.423], [4.86, 5.671, 12.875], [7.983, 13.021, 4.232], [7.291, 12.766, 10.702], [12.313, 9.174, 6.958], [5.394, 8.565, 4.581], [8.023, 1.133, 1.785]], "Sb": [[10.909, 6.117, 5.675], [9.005, 6.73, 11.787], [14.78, 0.788, 4.512], [13.639, 8.015, 0.451], [1.858, 1.999, 8.071], [11.047, 3.038, 6.093], [3.22, 12.876, 13.102], [7.017, 8.853, 12.18], [7.948, 5.616, 5.745], [13.967, 11.391, 2.699], [3.172, 11.895, 2.123], [8.7, 10.292, 13.993], [4.298, 9.409, 8.768], [8.768, 6.081, 14.631], [9.348, 8.699, 4.154], [0.408, 4.116, 2.495], [5.899, 14.87, 7.804], [14.092, 12.717, 11.885], [7.466, 1.65, 5.753], [1.667, 9.331, 5.123], [14.108, 6.742, 2.995], [5.816, 3.946, 2.707], [13.827, 13.233, 7.568], [5.943, 1.094, 12.554], [6.929, 12.421, 0.345], [0.63, 6.275, 12.238], [14.21, 8.167, 10.423], [13.059, 5.934, 8.907], [10.021, 2.131, 12.682], [12.293, 14.373, 14.714], [10.643, 11.274, 12.072], [2.294, 11.508, 9.292], [0.275, 14.378, 14.058]], "Te": [[6.209, 7.364, 14.738], [11.139, 10.705, 4.901], [8.277, 13.77, 13.126], [3.173, 4.039, 14.356], [3.203, 6.729, 5.412], [6.984, 6.489, 3.105], [12.694, 5.861, 13.758], [10.075, 14.819, 5.349], [0.405, 14.277, 9.781], [4.572, 10.702, 14.201], [5.186, 3.556, 5.532], [14.005, 6.86, 6.333], [1.318, 10.652, 11.767], [4.626, 14.838, 14.742], [0.016, 10.473, 7.691], [11.188, 2.461, 0.345], [0.6, 4.215, 9.635], [9.396, 13.574, 1.665], [11.613, 11.96, 8.802], [12.92, 2.654, 3.518], [12.425, 11.49, 14.491], [10.028, 8.42, 0.732], [10.55, 7.575, 8.448], [1.363, 7.912, 14.416], [7.153, 2.837, 14.57], [11.893, 8.653, 12.053], [7.226, 10.464, 3.07], [12.882, 13.955, 2.829], [1.776, 0.887, 2.356], [3.286, 5.334, 1.954], [7.632, 8.428, 6.526], [6.979, 4.733, 11.274], [5.939, 0.016, 3.44], [8.86, 3.262, 3.505], [8.366, 0.322, 9.665], [11.691, 14.882, 11.69], [12.884, 1.51, 7.747], [3.201, 9.093, 2.598], [0.213, 2.134, 12.849], [1.275, 3.313, 5.674], [11.494, 5.767, 2.782], [4.546, 13.439, 10.551], [11.26, 4.077, 11.03], [7.112, 12.329, 6.919], [2.951, 6.935, 8.306], [4.005, 10.633, 6.205], [8.758, 3.293, 7.852], [3.187, 14.441, 6.556], [4.558, 2.801, 8.912], [1.24, 12.244, 4.374], [8.476, 10.382, 9.993], [0.882, 11.523, 0.499], [3.488, 2.421, 11.526], [3.241, 7.455, 11.38]]}}, "structure_relaxed_by_dft": {"cubic_cell_side_angstrom": 15.05, "positions_angstrom": {"In": [[13.117, 2.019, 10.772], [9.693, 13.843, 7.959], [13.763, 3.646, 14.776], [3.186, 1.717, 4.735], [6.044, 5.494, 8.553], [4.723, 5.747, 13.142], [8.094, 13.199, 4.245], [7.362, 12.96, 10.811], [12.754, 9.242, 6.776], [5.566, 8.558, 4.725], [8.082, 1.122, 1.969]], "Sb": [[11.136, 5.825, 6.036], [8.769, 6.839, 11.887], [14.946, 0.571, 4.277], [13.662, 8.078, 0.475], [1.248, 2.292, 8.118], [10.958, 2.698, 5.998], [3.286, 13.054, 13.339], [6.931, 9.069, 12.349], [8.166, 5.649, 5.788], [14.156, 11.382, 2.554], [3.169, 12.027, 2.427], [8.761, 10.414, 14.113], [4.67, 9.677, 8.955], [8.646, 6.235, 14.729], [9.409, 9.001, 4.06], [0.074, 3.974, 2.218], [5.611, 0.04, 7.889], [14.376, 12.861, 11.899], [7.299, 1.55, 5.881], [1.93, 9.238, 5.352], [14.244, 6.67, 2.936], [5.784, 4.072, 2.738], [14.0, 13.448, 7.692], [6.136, 1.151, 12.869], [7.003, 12.498, 0.416], [0.556, 6.458, 12.485], [14.409, 8.345, 10.556], [13.567, 5.984, 9.004], [9.98, 2.137, 12.729], [12.4, 14.43, 14.716], [10.736, 11.306, 12.135], [2.558, 11.697, 9.468], [0.195, 14.685, 14.045]], "Te": [[6.128, 7.572, 14.886], [11.338, 10.872, 4.912], [8.341, 13.811, 13.311], [3.154, 4.082, 14.72], [3.541, 6.735, 5.705], [7.182, 6.506, 3.106], [12.766, 6.072, 13.737], [10.562, 14.897, 5.552], [0.577, 14.389, 9.84], [4.633, 10.889, 14.462], [5.258, 3.536, 5.567], [14.392, 6.899, 6.383], [1.464, 10.854, 11.913], [4.758, 14.976, 14.979], [15.031, 10.711, 7.766], [11.253, 2.386, 0.182], [1.048, 4.661, 9.692], [9.526, 13.723, 1.773], [11.765, 12.209, 8.905], [13.014, 2.454, 3.296], [12.73, 11.52, 14.424], [10.057, 8.491, 0.62], [10.928, 7.721, 8.321], [1.3, 8.007, 14.716], [7.355, 2.848, 14.848], [11.679, 8.68, 11.425], [7.208, 10.614, 3.135], [13.133, 14.002, 2.671], [1.971, 0.799, 2.36], [3.382, 5.416, 2.114], [7.853, 8.466, 6.532], [6.812, 4.807, 11.497], [5.991, 0.008, 3.579], [9.112, 3.195, 3.67], [8.265, 0.396, 9.763], [11.604, 14.907, 11.802], [13.358, 1.809, 7.989], [3.329, 9.182, 2.781], [0.137, 2.203, 12.703], [1.101, 3.473, 5.596], [11.487, 6.368, 3.271], [4.562, 13.564, 10.758], [11.274, 4.108, 11.135], [7.41, 12.51, 6.898], [3.262, 7.168, 8.803], [4.212, 10.706, 6.361], [8.883, 3.31, 7.88], [3.078, 14.628, 6.499], [4.524, 2.652, 9.045], [1.119, 12.141, 4.482], [8.533, 10.527, 10.105], [1.093, 11.728, 0.543], [3.713, 2.367, 11.71], [3.266, 7.707, 11.693]]}}, "structure_as_vasp_had_left_it": {"cubic_cell_side_angstrom": 15.038, "positions_angstrom": {"In": [[13.496, 2.403, 10.725], [9.683, 13.764, 7.923], [13.89, 3.61, 15.031], [3.232, 1.77, 4.667], [6.057, 5.733, 8.479], [4.725, 5.709, 13.028], [8.058, 13.172, 4.18], [7.322, 12.94, 10.778], [12.642, 9.318, 6.85], [5.536, 8.505, 4.665], [8.084, 1.104, 1.84]], "Sb": [[11.205, 5.809, 6.028], [8.842, 6.863, 11.751], [14.952, 0.559, 4.349], [13.759, 8.091, 0.547], [1.872, 2.014, 8.208], [11.067, 2.669, 6.293], [3.234, 13.026, 13.255], [6.93, 9.034, 12.273], [8.212, 5.58, 5.66], [14.089, 11.421, 2.567], [3.17, 11.998, 2.35], [8.731, 10.387, 14.065], [4.468, 9.586, 8.942], [8.674, 6.206, 14.6], [9.392, 8.959, 4.008], [0.222, 4.01, 2.491], [5.779, 15.01, 7.836], [14.274, 12.857, 11.967], [7.425, 1.606, 5.775], [1.873, 9.233, 5.254], [14.314, 6.726, 3.044], [5.836, 4.027, 2.697], [13.917, 13.424, 7.647], [6.046, 1.112, 12.774], [6.98, 12.475, 0.345], [0.515, 6.434, 12.419], [14.225, 8.34, 10.553], [13.322, 6.001, 9.011], [10.103, 2.22, 12.759], [12.397, 14.506, 14.726], [10.679, 11.343, 12.088], [2.406, 11.692, 9.401], [0.249, 14.578, 14.159]], "Te": [[6.146, 7.545, 14.783], [11.26, 10.884, 4.882], [8.341, 13.818, 13.256], [3.145, 4.12, 14.687], [3.468, 6.699, 5.616], [7.165, 6.504, 3.008], [12.846, 6.006, 13.906], [10.377, 14.959, 5.507], [0.427, 14.431, 9.822], [4.61, 10.864, 14.379], [5.298, 3.571, 5.557], [14.274, 6.915, 6.433], [1.373, 10.82, 11.866], [4.689, 14.952, 14.918], [0.031, 10.673, 7.698], [11.25, 2.509, 0.29], [0.676, 4.307, 9.82], [9.533, 13.677, 1.718], [11.734, 12.081, 8.856], [13.055, 2.543, 3.536], [12.642, 11.608, 14.483], [10.06, 8.461, 0.573], [10.848, 7.703, 8.348], [1.343, 8.049, 14.602], [7.305, 2.822, 14.727], [11.755, 8.681, 11.967], [7.181, 10.572, 3.104], [13.091, 14.054, 2.758], [1.933, 0.832, 2.343], [3.409, 5.447, 2.09], [7.827, 8.37, 6.496], [6.846, 4.82, 11.383], [5.998, 0.045, 3.534], [9.047, 3.148, 3.589], [8.308, 0.381, 9.739], [11.804, 0.068, 11.826], [13.038, 1.445, 8.021], [3.319, 9.157, 2.704], [0.266, 2.16, 12.982], [1.182, 3.385, 5.884], [11.55, 6.301, 3.232], [4.532, 13.583, 10.669], [11.344, 4.221, 11.146], [7.301, 12.51, 6.869], [3.118, 7.079, 8.687], [4.157, 10.649, 6.308], [8.806, 3.394, 7.92], [3.111, 14.681, 6.521], [4.646, 2.73, 9.026], [1.148, 12.15, 4.443], [8.561, 10.535, 10.042], [1.031, 11.655, 0.532], [3.648, 2.473, 11.674], [3.221, 7.671, 11.59]]}}, "notes_on_the_results": {"why_null": "Values of youngs_modulus_gpa, bulk_modulus_gpa and shear_modulus_gpa that aren't known to be sound are left out."}, "run_times": ["melt and quench on a learned NEP in LAMMPS, and an anneal on PET-MAD-S 1.6, 6 runs (98 to 102 atoms): 1,399 to 1,797 s each on 4 vCPUs (AMD EPYC).", "r²SCAN+rVV10 relaxation in our DFT code, 6 runs (98 to 102 atoms): 83 to 390 s each on 8 vCPUs (AMD EPYC, Intel Xeon).", "r²SCAN optical spectrum and HSE06 levels in our DFT code, 6 runs (98 to 102 atoms): 121 to 243 s each on 16 vCPUs (AMD EPYC)."]}